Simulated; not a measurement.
{"formula": "NpH8C4O3Cl2", "space_group": "C2/c", "property": "a calculation that gave no result", "of": {"calculation": "the phonons' Boltzmann equation", "settings": {"functional": "r2SCAN", "temperature": 300, "grain": 100}}, "method": {"name": "the phonons' Boltzmann equation, for the crystal as relaxed in r²SCAN+rVV10", "program": "dft"}, "notes": ["The remaining notes are on the crystal's structure and ground state.", "A partly filled 5f shell has several states in r²SCAN, and a calculation can end in one that is up to 0.1 eV per atom above the lowest, with another gap and another ranking of the magnetic orders.", "The ground state's moments on neptunium are the spins alone, without the orbital moments that spin–orbit coupling brings. The real moments on neptunium, and their order, may be quite different, or they may vanish.", "r²SCAN puts the filled 5f levels of neptunium too high and the empty ones too low, so the real gap may be much wider than r²SCAN's.", "With spin–orbit coupling a gap in r²SCAN+rVV10 is usually too narrow, so it needn't be nearer the real one than the gap without.", "r²SCAN+rVV10 can choose the wrong magnetic order, or give one to a crystal that really has none."], "caution": "The crystal's structure or ground state is in some doubt; see the notes after the results.", "structure": {"cell": {"a": 10.532, "b": 9.938, "c": 8.681, "beta": 110.82}, "sites": [["Np", "4e", 0, 0.0586, 0.25], ["H", "8f", 0.0752, 0.4676, 0.9368], ["H", "8f", 0.1358, 0.4033, 0.786], ["H", "8f", 0.1582, 0.3712, 0.1881], ["H", "8f", 0.1972, 0.3375, 0.4016], ["C", "8f", 0.0731, 0.4812, 0.8112], ["C", "8f", 0.1217, 0.379, 0.2909], ["O", "4e", 0, 0.2946, 0.25], ["O", "8f", 0.1772, 0.0614, 0.3275], ["Cl", "8f", 0, 0.158, 0.5549]], "relaxed_in": "r²SCAN+rVV10", "starting_structure": "a measured one from the Crystallography Open Database"}, "ground_state": {"method": "r²SCAN+rVV10", "program": "dft", "energy_above_hull_meV_per_atom": 171, "magnetic_order": "antiferromagnetic", "kind_of_order_is_decided_in_this_method": false}, "notes_on_the_results": {"notes": ["The conductivity isn't settled, since in 9 of the 35 pairs of displaced supercells the electrons settled with other magnetic moments than the crystal's at rest.", "The remaining notes are on the crystal's structure and ground state.", "Its volume ends 6% smaller than in the measured structure from which it began. The calculation leaves out thermal and zero-point expansion.", "The magnetic order is undecided, since the lowest states are too close to rank with confidence.", "The gap depends on the order: in r²SCAN+rVV10 and on the same k-points, another state, with a net moment of 1.0 μB per formula unit, has a gap that is 0.15 eV narrower."]}, "run_times": {"this_calculation": ["Drawing of randomly displaced supercells: 9 s on 4 vCPUs (Intel Xeon).", "r²SCAN+rVV10 single point, with its SCF unconverged, 13 runs (spin-polarised): from 19 min (180 atoms, 4 k-points) to 68 min (180 atoms, 12 k-points) on 16 vCPUs (AMD EPYC), summing to 6.9 h.", "r²SCAN+rVV10 single point, 30 runs (spin-polarised): from 5.4 min (144 atoms, 4 k-points) to 1.8 h (180 atoms, 2×2×2 k-mesh) on 32 vCPUs, summing to 15 h.", "r²SCAN+rVV10 single point, 44 runs (spin-polarised): from 4.5 min (108 atoms, 4 k-points) to 65 min (180 atoms, 2 k-points) on 16 vCPUs, summing to 11 h.", "Together these used 756 vCPU-hours."]}}